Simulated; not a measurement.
{"property": "capture of carriers at a defect's level", "host": "diamond", "formula": "C", "space_group": "Fd-3m", "defect": "S on a site of C next to Si on a site of C", "symbol": "S_C–Si_C", "level": "(0/-1)", "series": ["Capture at the levels of S_C–Si_C in diamond", "Capture at the (0/-1) level of S_C in diamond, alone and with a neighbouring defect", "Capture at the (0/-1) level of Si_C in diamond, alone and with a neighbouring defect"], "method": "Every value is calculated by DFT, and not measured, in our plane-wave PAW DFT code. Each is under its method's name: the screened hybrid HSE06; DD-r²SCAN, which is r²SCAN with a share of 1/ε∞ = 0.173 of unscreened exact exchange; the middle-range hybrid HISS; or plain r²SCAN, whose gap is too narrow. The cell has 216 sites, on r²SCAN's lattice, with a shifted 2×2×2 k-mesh and smooth cutoffs centred on 390 eV (HSE06, DD-r²SCAN, HISS and r²SCAN). Each charge's start came from a search of many sites, shapes and spins in r²SCAN and HSE06, on an earlier build. HSE06 relaxed those starts. To find two states that a downhill path joins, one charge's structure is then given the other charge and relaxed. Each method relaxed both states at those spins, and followed each along the line through the minima, with closed shells kept unpolarised. Lower electronic states were searched for at both minima's structures, and not at the other points. The points take a looser SCF tolerance than the default, which moved a test's energy by under 0.2 meV. Where the carrier leaves its orbital on the defect, the difference of the two curves is extended as a straight line. Levels have Kumagai and Oba's correction (Phys. Rev. B 89, 195205), and count from that method's own band edges. Cross-sections follow Alkauskas, Yan and Van de Walle (Phys. Rev. B 90, 075202), on each method's anharmonic curves. All take HSE06's electron–phonon coupling with the bands within 26 meV of the edge, uncorrected for the cell's charge, and a point charge's Sommerfeld factor at HSE06's harmonic mean mass. That analysis is by our own code. There is no spin–orbit coupling, dispersion term, vibrational entropy or narrowing of the gap by vibrations.", "lab_check": {"result": "This kind missed most of the marks that were set before it was compared with measurements. Only its levels passed. The figures are HSE06's, mostly for Si, Ge and GaN, and no gate oxide or silicon nitride was checked.", "levels": "Passed in HSE06 and DD-r²SCAN, and missed in the other two. 55 of 57 were found, and missed by 0.13 eV on average (10% of the gap), and by up to 0.67. DD-r²SCAN's missed by 0.13, HISS's by 0.18 and r²SCAN's by 0.28. Differences within a host missed by 0.14 eV, which is 90% of their mean size, though those over 0.2 eV had the right sign in 93% of pairs. The only three in oxides (Ga₂O₃ and ZnO) were all about 0.4 eV too shallow (34 to 71% of their depth). HSE06's gaps of GaN and AlN are 8% too narrow, and the other hybrids' 5 to 16% too wide. Oxides' gaps may be further off.", "relaxation_energies": "Missed. 20 were too large by 0.17 eV on average (53% of the measured mean), as an offset and not a factor, and the other hybrids' were larger still. In GaN about 0.07 eV of that comes from how the measured ones are defined. Changes within a host were good to 28%, and those over 0.1 eV had the right sign in 96% of pairs. Ten phonon energies were 37% too low, largely as they leave out the ions beyond the cell.", "light": "Missed. All 16 energies were too low, by 0.45 eV on average (17%; DD-r²SCAN's missed by 12% and HISS's by 11%) and by up to 1.3 in ZnO, though changes over 0.2 eV within a host all had the right sign. Ten widths in GaN were within 11% on average, but their order was unreliable.", "cross_sections": "Missed badly. 30 of 44 got a value. The 16 that release under three times their relaxation energy were off by a median factor of 10, and by up to 10⁵. The other 14 were off by a median factor of about 6,000, and by up to 10¹⁰ or more, nearly all too low, as were all 7 at attractive centres.", "barriers": "Missed. The cross-sections' own had a value for only 11, which missed by 0.02 eV on average, or as much as their size. Of the 16 classical barriers on the curves, 8 were under 0.1 eV, and the rest were 0.12 to 2.3 eV. So a high barrier or a small cross-section here doesn't show that the real capture is slow."}, "known_error": "A random sample, of 69 levels of 25 defects, was repeated in HSE06 in a cell about twice as large, at one k-point. In gaps over 2 eV the levels moved by 0.3% of the gap on average, the relaxation energies by 1.5% of their mean and the barriers by 5% of theirs. In narrower gaps those were 1.3%, 7% and 27%, the last mostly in a few cases. Cross-sections typically moved under twofold, but at worst by over 10⁵ (in Ge). By the later, fuller set of those repeats, about one in nine distances between the minima, and one in seven Huang–Rhys factors, moved by 10% or more. Searching 26 crossings in all coordinates changed their barriers by about 20% of their mean, and lowered 5 by over 0.1 eV. In a small cell, VASP's HSE06 repeated 172 sums of the two relaxation energies to 0.3% of their mean in the wider gaps, and to 0.5% in the narrower. In one more it ended in another electronic state, and was 55% higher. A barrier that rests on an extended curve is rough. Searching 61 defects again, with three times the random moves, found a lower state at 7 of their 183 stable charges (4%).", "definitions": "Q is the mass-weighted distance along the straight line from the higher charge's minimum (x = 0) to the lower's (x = 1). A charge's relaxation energy is its energy at the other's structure above its own minimum. Its phonon energy is from the cell's curvature along Q about that minimum, and its Huang–Rhys factor counts the phonons in its relaxation. A barrier on the curves is the least classical energy at which the two states meet, with the carrier at its band's edge. Tunnelling or a crossing off the line can make a real activation energy far lower, and a repulsive centre's field adds to it. Marcus's is (released − λ)²/4λ, for the mean relaxation energy λ, where the two are within twofold. A capture is inverted if it releases more than the final charge's relaxation energy. Light's energies are vertical ones, between the level and that band's edge. They're given where they lie in the gap and both charges keep the carrier on the defect, and don't show that it glows. A width is at half height, for a Gaussian. It takes one vibration along the line for all those in the cell, and so is narrower than they would give wherever soft and stiff ones both take part. A cross-section is for direct capture by many phonons alone, into one final structure, and is the coefficient over √(3kT/m), with the density-of-states mass. It leaves out capture through excited or hydrogen-like states, other vibrations, Auger capture and light, so a real one can be far larger. The carrier is taken to be in its band, though many oxides trap holes by themselves. A host's atom between the sites, with an empty site beside it, has sometimes just swung aside by about 1 Å, with its bonds whole. A small v is a vacancy.", "notes_with_values_in_HSE06_unless_they_name_another_method": ["Some of these results are doubtful; see the notes after them."], "band_gap_eV": {"HSE06": 5.29, "DD-r²SCAN": 5.59, "HISS": 6.02, "r²SCAN": 4.36}, "level_above_valence_band_eV": {"HSE06": 5.04, "DD-r²SCAN": 5.11, "HISS": 5.57, "r²SCAN": 4.34}, "distance_between_the_minima_u½Å": {"HSE06": 1.13, "DD-r²SCAN": 1.15, "HISS": 1.2, "r²SCAN": 1.05}, "longest_move_of_an_atom_Å": {"HSE06": 0.17, "DD-r²SCAN": 0.18, "HISS": 0.19, "r²SCAN": 0.17}, "states": [{"charge": 0, "net_spin_μB": 0, "structure_in_HSE06": "One Si lies on a 4-fold site of C, with 3 C at 1.70 to 1.72 Å and 1 S at 1.95 Å. One S lies 0.38 Å from a 4-fold site of C, with 3 C at 1.72 to 1.75 Å and 1 Si at 1.95 Å. Those two atoms are 1.95 Å apart.", "relaxation_energy_eV": {"HSE06": 0.81, "DD-r²SCAN": 0.87, "HISS": 0.99, "r²SCAN": 0.71}, "phonon_energy_meV": {"HSE06": 83, "DD-r²SCAN": 84, "HISS": 87, "r²SCAN": 82}, "Huang_Rhys_factor": {"HSE06": 9.8, "DD-r²SCAN": 10.0, "HISS": 11.0, "r²SCAN": 8.6}}, {"charge": -1, "net_spin_μB": 1, "structure_in_HSE06": "One Si lies on a 4-fold site of C, with 3 C at 1.72 to 1.73 Å and 1 S at 1.93 Å. One S lies 0.48 Å from a 4-fold site of C, with 5 C at 1.72 to 2.24 Å and 1 Si at 1.93 Å. Those two atoms are 1.93 Å apart.", "relaxation_is_a_rough_one_from_an_extended_curve_in": "r²SCAN", "relaxation_energy_eV": {"HSE06": 0.47, "DD-r²SCAN": 0.51, "HISS": 0.61, "r²SCAN": 0.39}, "phonon_energy_meV": {"HSE06": 61, "DD-r²SCAN": 62, "HISS": 64, "r²SCAN": 58}, "Huang_Rhys_factor": {"HSE06": 7.7, "DD-r²SCAN": 8.3, "HISS": 9.5, "r²SCAN": 6.7}}], "electron_capture": {"reaction": "S_C–Si_C(0) + e⁻ → S_C–Si_C(-1)", "centre": "neutral", "energy_released_eV": {"HSE06": 0.26, "DD-r²SCAN": 0.48, "HISS": 0.45, "r²SCAN": 0.02}, "barrier_on_the_curves_eV": {"HSE06": 0.05, "DD-r²SCAN": 0.0, "HISS": 0.02}, "Marcus's_barrier_eV": {"HSE06": 0.06, "DD-r²SCAN": 0.02, "HISS": 0.04, "r²SCAN": 0.13}, "absorbed_light_that_frees_the_carrier_eV": {"HSE06": 1.07, "DD-r²SCAN": 1.35, "HISS": 1.44, "r²SCAN": 0.73}, "direct_multiphonon_cross_section_at_300_K_cm²": {"HSE06": 4.3e-15, "DD-r²SCAN": 2.1e-14, "HISS": 1e-14, "r²SCAN": 1.4e-16}, "its_range_among_the_hybrids_in_decades": 0.7, "in_HSE06": {"coupling_eV_per_u½Å": 0.094, "coupling_taken_at": "S_C–Si_C(-1)", "Sommerfeld_factor_at_300_K": 1.0, "coefficient_at_300_K_cm³_per_s": 7.2e-08, "cross_section_cm²": {"150 K": 5.9e-15, "450 K": 3.7e-15}, "its_activation_energy_near_300_K_eV": -0.01}}, "hole_capture": {"reaction": "S_C–Si_C(-1) + h⁺ → S_C–Si_C(0)", "centre": "attractive", "energy_released_eV": {"HSE06": 5.04, "DD-r²SCAN": 5.11, "HISS": 5.57, "r²SCAN": 4.34}, "barrier_rests_on_an_extended_curve_in": "HSE06, DD-r²SCAN, HISS and r²SCAN", "barrier_on_the_curves_eV": {"HSE06": "over 2.5", "DD-r²SCAN": "over 2.5", "HISS": "over 2.5", "r²SCAN": "over 2.5"}, "Marcus's_barrier_eV": {"HSE06": "over 2.5", "DD-r²SCAN": "over 2.5", "HISS": "over 2.5", "r²SCAN": "over 2.5"}, "emitted_light_eV": {"HSE06": 4.23, "DD-r²SCAN": 4.24, "HISS": 4.58, "r²SCAN": 3.63}, "its_width_at_0_K_eV": {"HSE06": 0.56, "DD-r²SCAN": 0.58, "HISS": 0.62, "r²SCAN": 0.52}, "doubts_on_the_cross_section": "In HSE06 the capture releases over three times its relaxation energy, where one vibration gives far too little, and other routes usually take over. An attractive centre often captures much faster through its hydrogen-like states.", "direct_multiphonon_cross_section_at_300_K_cm²": {"HSE06": "under 1e-24", "DD-r²SCAN": "under 1e-24", "HISS": "under 1e-24", "r²SCAN": "under 1e-24"}, "in_HSE06": {"coupling_eV_per_u½Å": 0.033, "coupling_taken_at": "S_C–Si_C(0)", "Sommerfeld_factor_at_300_K": 16.0}}, "agreement_between_methods": {"the_level_lies": {"in the gap's upper half": "HSE06, DD-r²SCAN, HISS and r²SCAN"}, "the_lower_barrier_on_the_curves_is": {"the electron's": "HSE06, DD-r²SCAN, HISS and r²SCAN"}, "the_electron's_capture_is": {"not inverted": "HSE06, DD-r²SCAN, HISS and r²SCAN"}, "the_hole's_capture_is": {"inverted": "HSE06, DD-r²SCAN, HISS and r²SCAN"}, "range_of_λ_among_the_hybrids_as_percent_of_its_mean": 22}, "atoms_in_HSE06": {"orbital_that_takes_the_carrier": "By Löwdin's projections at x = 0.5 and one k-point, which can make like atoms differ, it has 30% on C6 (mostly p) and 28% on S1 (mostly p), and 9% on the half of the atoms that is furthest from the defect.", "bonds_and_near_distances_that_change_most_Å_from_0_to_-1": ["C6–S1 1.754 → 2.003", "C10–C6 1.554 → 1.494", "C11–C6 1.554 → 1.494", "C8–S1 2.296 → 2.242", "C7–S1 2.296 → 2.242", "C9–C2 1.556 → 1.525"], "columns": "atom | place at x = 0, in Å from the defect's middle | move to x = 1, in Å | moments at x = 0 and 1, in μB", "nearest_atoms": ["Si1 | -0.52 0.52 -0.64 | 0.05 -0.05 0.04 | 0.00 0.02", "S1 | 0.52 -0.52 0.64 | 0.00 0.00 0.10 | 0.00 0.25", "C1 | -1.48 1.48 0.40 | 0.01 -0.01 -0.01 | 0.00 0.00", "C2 | -0.69 -1.58 1.23 | -0.03 0.01 0.05 | 0.00 0.02", "C3 | 1.58 0.69 1.23 | -0.01 0.03 0.05 | 0.00 0.02", "C4 | -1.46 -0.56 -1.59 | 0.01 0.00 0.00 | 0.00 0.00", "C5 | 0.56 1.46 -1.59 | 0.00 -0.01 0.00 | 0.00 0.00", "C6 | 1.39 -1.39 -0.62 | 0.06 -0.06 -0.15 | 0.00 0.29", "C7 | 2.29 -0.36 2.09 | 0.00 0.02 0.01 | 0.00 0.01", "C8 | 0.36 -2.29 2.09 | -0.02 0.00 0.01 | 0.00 0.01", "C9 | -1.41 -0.49 2.07 | -0.02 0.00 0.02 | 0.00 0.01", "C10 | 2.23 -0.41 -1.50 | 0.01 -0.02 -0.04 | 0.00 0.02", "C11 | 0.41 -2.23 -1.50 | 0.02 -0.01 -0.04 | 0.00 0.02"]}, "curves_in_HSE06": {"columns": "x | Q in u½Å | the cell's energy in eV above its own minimum, of S_C–Si_C(0) | of S_C–Si_C(-1). Brackets mark a point that the curve leaves out, as one charge's electrons are changing their state there or before it, and a dash one that wasn't obtained.", "points": ["-1.32 | -1.48 | 2.643 | –", "-1.02 | -1.15 | 1.437 | –", "-0.71 | -0.80 | 0.634 | (1.343)", "-0.39 | -0.43 | 0.171 | (0.838)", "0.00 | 0.00 | 0.000 | 0.469", "0.25 | 0.28 | 0.061 | 0.281", "0.50 | 0.56 | 0.228 | 0.132", "0.75 | 0.84 | 0.484 | 0.034", "1.00 | 1.13 | 0.811 | 0.000", "1.51 | 1.70 | (1.623) | 0.150", "2.02 | 2.27 | (2.460) | 0.601", "2.56 | 2.88 | (3.460) | 1.398", "3.12 | 3.51 | – | 2.603"]}, "host_crystal": {"primitive_cell_Å": ["0.0000 1.7799 -1.7799", "-1.7799 -1.7799 0.0000", "0.0000 1.7799 1.7799"], "supercell_matrix": [[-3, 0, 3], [-3, 0, -3], [-3, -6, -3]], "nearest_image_Å": 10.7, "means_over_directions_in_r²SCAN": {"optical_permittivity": 5.78, "static_permittivity": 5.78}, "masses_of_one_band_and_valley_in_HSE06": {"electron": {"density_of_states": 0.48, "harmonic_mean": 0.37}, "hole": {"density_of_states": 0.61, "harmonic_mean": 0.33}}}, "notes_on_the_results": {"notes_with_values_in_HSE06_unless_they_name_another_method": ["At the other charge's structure S_C–Si_C(0) has a lower electronic state than the one whose values are given: by 0.06 eV in DD-r²SCAN (net spin 0 μB) and 0.05 eV in r²SCAN (net spin 0 μB).", "In the search for starts this pair at 0 lay above its separated parts at every Fermi level, so there it isn't bound, and would last only while they can't move."]}, "run_times": ["HSE06 relaxation and search for lower electronic states in our DFT code, 3 runs (216 atoms): 23 to 30 s each on one H100.", "HSE06 in our DFT code: both charges' relaxations, the points of both curves, and the searches for lower electronic states (216 atoms): 191 s on one H100.", "HSE06 relaxation of the perfect supercell, and band edges in the primitive cell, in our DFT code (216 atoms): 9 s on one H200.", "HSE06 electron–phonon couplings with the band edges in our DFT code (216 atoms): 119 s on one H100.", "DD-r²SCAN in our DFT code: both charges' relaxations, the points of both curves, and the searches for lower electronic states (216 atoms): 246 s on one H100.", "DD-r²SCAN relaxation of the perfect supercell, and band edges in the primitive cell, in our DFT code (216 atoms): 15 s on one H200.", "HISS in our DFT code: both charges' relaxations, the points of both curves, and the searches for lower electronic states (216 atoms): 252 s on one H100.", "HISS relaxation of the perfect supercell, and band edges in the primitive cell, in our DFT code (216 atoms): 27 s on one H200.", "r²SCAN in our DFT code: both charges' relaxations, the points of both curves, and the searches for lower electronic states (216 atoms): 1,152 s on 32 vCPUs (AMD EPYC 9755).", "r²SCAN relaxation of the perfect supercell, and band edges in the primitive cell, in our DFT code (216 atoms): 27 s on 32 vCPUs (Intel Xeon)."]}